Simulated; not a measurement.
{"material": "amorphous Ti₅₂Nb₄₈ oxide", "family": "optical oxide films and glasses", "design": {"base": "Ti", "second": "Nb", "second_percent": 48, "third": null, "third_percent": 0, "fourth": null, "fourth_percent": 0}, "nominal_atomic_percent": {"Nb": 14.81, "O": 69.14, "Ti": 16.05}, "method": "One cell of this glass, which learned potentials quenched from the melt and DFT then relaxed. One cell's values scatter about the glass's. Springs kept the hot anions from pairing. So fast a quench leaves more disorder than a real glass has, and the composition may really crystallise or unmix. VASP then calculated the cells in r²SCAN+rVV10 at one k-point, without spin. A cell counts as relaxed if no force is over 0.15 eV/Å. A learned potential proposes how the ions follow a strain or a field, and directions in which it slides are pinned. That can leave one cell's modulus a fifth too high. The moduli are Voigt's averages, an upper bound. Neighbours are counted within 1.32 times the cation's usual distance to its three nearest anions, and their means are over the cations. The mean bond length averages each kind of bond's median. The formation energy is from the elements' crystals and molecules, whose runs had their own cutoff and k-meshes, with no correction. The electrons' responses are plain r²SCAN's. The spectrum is of independent electrons on a finer mesh, with the empty bands raised by HSE06's shift. Tauc's line is fitted where α is 30,000 to 200,000 per cm, and no gap is given where it ends well below the cells' lowest transitions. The index is at 633 nm, from ε∞ in a finite field, with that spectrum's dispersion.", "check_against_measurements": {"summary": "Against measurements on dense films and bulk glasses of oxides and oxynitrides, this method's mean error, and its root-mean-square error in a change, were: density 1% low and 5% (45 cases); Young's modulus 18% low and 21% (29 cases); index 1% high and 3% (34 cases); dielectric constant κ 3% low and 37% (76 cases); Tauc gap 13% low and 23% (31 cases, and 1 with no value). Over amorphous materials of all sorts, they were 1% high and 2% for 50 bond lengths, and 1% high and 13% for 53 coordination numbers. No formation energy or thermal conductivity was compared.", "properties": {"density": {"bar": "met", "least_change_taken_as_resolved": "12%"}, "Young's modulus": {"bar": "missed, with an error in a change of 21% (23% among films), against a bar of 11% and 64% for predicting no change", "least_change_taken_as_resolved": "26%"}, "refractive index": {"bar": "missed, with an error in a change of 4.1% among films, against a bar of 3.5% and 19% for predicting no change", "least_change_taken_as_resolved": "7%"}, "dielectric constant κ": {"bar": "missed, with an error in a change of 37% (45% among films), against a bar of 15% and 90% for predicting no change", "least_change_taken_as_resolved": "57%"}, "Tauc gap": {"bar": "missed, with an error in a change of 23%, against a bar of 9% and 39% for predicting no change", "least_change_taken_as_resolved": "26%"}, "mean bond length": {"bar": "missed, with an error in a change of 2.7% among films, against a bar of 2% and 22% for predicting no change", "least_change_taken_as_resolved": "4%"}, "mean coordination number": {"bar": "missed, with an error in a change of 13% (15% among films), against a bar of 10% and 69% for predicting no change", "least_change_taken_as_resolved": "17%"}}}, "atoms_in_the_cell": {"Nb": 14, "O": 67, "Ti": 16}, "density_g_per_cm3": 4.537, "youngs_modulus_gpa": 115.129, "mean_coordination": 6.033, "mean_bond_length_angstrom": 1.989, "formation_energy_ev_per_atom": -3.06, "static_dielectric_constant": 29.654, "refractive_index": 2.4, "tauc_gap_ev": 3.924, "bulk_modulus_gpa": 102.353, "shear_modulus_gpa": 43.858, "electronic_dielectric_constant": 5.419, "hse06_gap_between_levels_at_gamma_ev": 3.948, "failures": [], "structure_from_the_learned_potential": {"cubic_cell_side_angstrom": 10.502, "positions_angstrom": {"Nb": [[0.776, 7.406, 1.3], [0.902, 4.571, 6.383], [4.007, 5.217, 10.365], [8.013, 3.615, 1.528], [6.047, 9.421, 9.568], [3.926, 7.65, 7.174], [8.41, 6.312, 10.38], [7.157, 8.688, 6.316], [2.371, 9.648, 9.032], [2.813, 4.178, 3.937], [2.319, 2.002, 1.174], [2.144, 2.794, 8.584], [9.55, 0.134, 1.509], [8.132, 6.635, 3.168]], "O": [[3.578, 3.104, 10.173], [7.392, 9.982, 8.053], [7.937, 10.076, 2.684], [0.992, 6.241, 2.659], [6.734, 2.859, 0.382], [9.303, 1.055, 7.757], [3.245, 7.798, 5.439], [4.181, 3.007, 3.86], [9.234, 4.315, 0.429], [5.255, 4.505, 8.932], [2.205, 1.017, 3.034], [2.061, 7.967, 7.92], [6.187, 3.916, 5.991], [0.529, 9.74, 9.101], [0.389, 6.188, 7.441], [4.844, 4.537, 1.476], [4.308, 9.683, 2.82], [0.732, 0.056, 6.02], [1.183, 2.637, 10.083], [0.804, 2.835, 7.198], [9.194, 7.031, 1.604], [6.998, 3.007, 3.388], [9.398, 4.82, 5.999], [0.747, 8.347, 4.546], [3.695, 5.856, 3.506], [8.215, 2.301, 5.407], [10.119, 0.442, 3.867], [1.536, 5.652, 4.954], [3.648, 6.471, 8.857], [7.459, 7.831, 9.92], [2.092, 8.013, 10.415], [7.168, 5.516, 1.203], [2.116, 3.528, 2.186], [10.435, 6.766, 10.037], [2.468, 8.15, 2.343], [5.817, 0.764, 6.461], [7.424, 6.823, 6.346], [9.25, 8.537, 7.016], [2.823, 10.385, 0.317], [4.179, 2.589, 7.742], [5.781, 9.438, 0.942], [3.119, 4.085, 5.927], [8.755, 1.909, 2.2], [2.451, 0.94, 8.272], [8.789, 4.794, 3.287], [3.642, 9.662, 7.357], [6.522, 7.593, 2.56], [8.141, 10.305, 5.475], [4.161, 1.648, 1.689], [0.051, 9.076, 1.776], [8.423, 5.63, 8.609], [4.468, 6.92, 0.975], [1.133, 3.085, 4.665], [6.041, 0.735, 3.748], [3.194, 1.003, 5.255], [0.532, 1.121, 1.208], [6.993, 2.49, 8.203], [6.087, 8.783, 4.829], [4.272, 8.779, 9.604], [2.073, 4.733, 8.109], [5.445, 0.699, 9.387], [4.807, 6.104, 6.583], [5.739, 8.35, 7.658], [6.54, 5.57, 3.912], [8.756, 7.805, 4.389], [2.179, 5.456, 0.117], [8.72, 10.354, 10.347]], "Ti": [[7.593, 1.34, 6.958], [6.159, 9.407, 2.983], [10.024, 9.533, 5.221], [5.271, 5.971, 2.46], [4.151, 1.098, 3.384], [9.301, 10.009, 8.526], [3.74, 8.828, 1.094], [1.25, 1.243, 4.634], [2.086, 7.307, 4.057], [5.643, 2.595, 9.413], [9.025, 6.319, 7.066], [4.757, 4.344, 6.924], [1.628, 6.458, 9.011], [7.548, 4.063, 4.735], [4.085, 0.877, 6.836], [7.843, 1.232, 3.83]]}}, "structure_relaxed_by_dft": {"cubic_cell_side_angstrom": 10.473, "positions_angstrom": {"Nb": [[0.782, 7.346, 1.309], [0.892, 4.544, 6.355], [3.995, 5.203, 10.343], [7.998, 3.609, 1.562], [6.036, 9.386, 9.521], [3.935, 7.624, 7.162], [8.395, 6.284, 10.358], [7.151, 8.663, 6.259], [2.362, 9.613, 8.994], [2.786, 4.174, 3.905], [2.312, 1.984, 1.147], [2.146, 2.799, 8.545], [9.529, 0.107, 1.517], [8.113, 6.644, 3.177]], "O": [[3.559, 3.091, 10.146], [7.367, 9.958, 8.008], [7.919, 10.039, 2.678], [1.035, 6.157, 2.639], [6.725, 2.856, 0.403], [9.287, 1.034, 7.75], [3.257, 7.825, 5.412], [4.182, 3.032, 3.815], [9.219, 4.325, 0.46], [5.25, 4.5, 8.925], [2.19, 1.009, 3.025], [2.044, 7.947, 7.863], [6.173, 3.903, 5.979], [0.521, 9.698, 9.079], [0.356, 6.15, 7.433], [4.832, 4.507, 1.477], [4.281, 9.67, 2.813], [0.763, 0.054, 5.988], [1.168, 2.655, 10.037], [0.823, 2.799, 7.126], [9.177, 7.018, 1.619], [7.006, 3.015, 3.401], [9.338, 4.799, 5.972], [0.736, 8.315, 4.512], [3.689, 5.855, 3.498], [8.206, 2.302, 5.407], [10.081, 0.45, 3.85], [1.56, 5.661, 4.978], [3.629, 6.445, 8.809], [7.45, 7.813, 9.885], [2.083, 7.971, 10.374], [7.14, 5.514, 1.219], [2.11, 3.507, 2.16], [10.395, 6.745, 10.006], [2.451, 8.131, 2.342], [5.805, 0.787, 6.44], [7.376, 6.78, 6.349], [9.222, 8.507, 6.998], [2.804, 10.352, 0.332], [4.168, 2.587, 7.745], [5.759, 9.403, 0.94], [3.111, 4.034, 5.894], [8.736, 1.899, 2.193], [2.45, 0.938, 8.269], [8.785, 4.815, 3.3], [3.634, 9.641, 7.338], [6.498, 7.574, 2.565], [8.126, 10.293, 5.46], [4.153, 1.652, 1.682], [0.073, 9.038, 1.768], [8.379, 5.577, 8.603], [4.453, 6.888, 0.966], [1.103, 3.107, 4.609], [6.027, 0.741, 3.726], [3.197, 1.032, 5.242], [0.52, 1.124, 1.185], [6.979, 2.499, 8.191], [6.048, 8.773, 4.814], [4.251, 8.748, 9.571], [2.081, 4.725, 8.046], [5.437, 0.693, 9.367], [4.784, 6.083, 6.534], [5.728, 8.322, 7.636], [6.527, 5.554, 3.907], [8.684, 7.822, 4.439], [2.155, 5.426, 0.097], [8.663, 10.306, 10.335]], "Ti": [[7.579, 1.337, 6.956], [6.135, 9.397, 2.944], [10.007, 9.497, 5.209], [5.272, 5.938, 2.461], [4.135, 1.114, 3.391], [9.262, 9.961, 8.527], [3.721, 8.807, 1.09], [1.229, 1.25, 4.607], [2.123, 7.299, 4.058], [5.636, 2.59, 9.414], [8.968, 6.289, 7.06], [4.729, 4.327, 6.902], [1.611, 6.448, 8.969], [7.563, 4.07, 4.77], [4.074, 0.883, 6.825], [7.829, 1.238, 3.827]]}}, "run_times": ["melt and quench on the learned potential PET-MAD-S 1.6 (with VASP's single points, to correct its pressure), 6 runs (97 to 104 atoms): 4,145 to 9,961 s each on 4 vCPUs (AMD EPYC, Intel Xeon).", "r²SCAN+rVV10 relaxation in VASP, 6 runs (97 to 104 atoms): 316 to 1,479 s each on 16 vCPUs (AMD EPYC, Intel Xeon).", "r²SCAN response to a field in VASP, 4 runs (97 to 104 atoms): 2,113 to 3,486 s each on 16 vCPUs (AMD EPYC).", "r²SCAN+rVV10 force constants in VASP, 4 runs (97 to 104 atoms): 808 to 1,146 s each on 16 vCPUs (AMD EPYC, Intel Xeon).", "r²SCAN+rVV10 elastic constants in VASP, 6 runs (97 to 104 atoms): 879 to 1,743 s each on 16 vCPUs (AMD EPYC, Intel Xeon).", "HSE06 levels in VASP, 4 runs (97 to 104 atoms): 226 to 366 s each on 16 vCPUs (AMD EPYC).", "r²SCAN optical spectrum in VASP, 4 runs (97 to 104 atoms): 661 to 933 s each on 16 vCPUs (AMD EPYC)."]}